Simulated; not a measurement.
{"property": "segregation of a dopant, solute or vacancy to a planar fault", "host": "Al", "host_structure": "fcc", "fault": "coherent twin boundary on (1 1 1)", "guest": "Os on a site of Al", "series": ["Guests on sites of Al at the coherent twin boundary on (1 1 1) in fcc Al"], "definition": "A segregation energy is that of the cell with the guest at a site, less that with it at the reference, 9.2 Å from the fault's middle. A negative one means that the fault binds the guest.", "method": "r²SCAN in VASP 6.6.1, with plane waves and PAW, in a fixed periodic cell of 192 sites, in which the faults lie 18 Å apart and the guest 9.8 Å from its images. The learned potential PET-MAD, which knows no charge, relaxed 15 starts, with the guest or its neighbours pushed off each site. r²SCAN relaxed every atom, from each ideal site, with no shake to break a start's symmetry. It took the PAW files Al and Os_sv_GW, and our own optimiser moved the atoms. Any Bader charges are critic2's, on VASP's grid, and any moments are within the PAW spheres. The plane waves had a cutoff of 400 eV, with Gaussian smearing of 0.2 eV, and energies are taken to zero width. It was relaxed on 4×4×1 k-points, and its energy is on 10×10×2. Each final structure was run with and without spin, on the coarser mesh, and the lower state kept. PBEsol and RPBE repeated the main sites as single points on r²SCAN's structures, at 400 and 400 eV. The structures were scaled by 1.007 for PBEsol and 1.018 for RPBE, which brings the pure host to that functional's own volume. There is no spin–orbit coupling, and no vibration or temperature. Neighbours are listed out to 3.44 Å, or to 1.22 times the nearest one's distance if that is more. The clean fault's and the perfect crystal's values are from smaller cells, with their own meshes and cutoffs.", "known_errors": "No segregation energy has been checked directly. The changes that they imply in an intrinsic fault's energy missed their check against four measured alloys of Cu and Ag, with 5 to 10% of solute: all fell, as measured, but the median error was 75% (8 mJ/m²), and the three of Cu fell too far. Wider or longer cells, or denser k-meshes, moved the energies of ten substitutional solutes in nonmagnetic elemental metals by 0.005 eV (5%) on average, and at most by 0.02. Larger cells weren't tried in compounds. A search with three times the starts and no symmetry changed one of 13 cases drawn at random, none of them an interstitial, by over 0.01 eV. That was Ni in TiN, by 0.06, which can leave its site in several directions. A metal's expansion is an estimate, corrected by the finer mesh's stress and a guessed stiffness, and can differ by 0.05 Å from its relaxed structure's. Any checks and tests that are quoted were made in another program, our DFT code, on like cells. On six nonmagnetic solutes in metals, the two programs' segregation energies differed on average by 0.005 eV (6%) in r²SCAN, and 0.006 (9%) in PBEsol and RPBE.", "doubts": ["Some of these results are doubtful; see the notes after them."], "segregation_energy_on_the_site_nearest_the_fault's_middle_eV": {"r2SCAN": -0.004, "PBEsol": 0.004, "RPBE": 0.004}, "agreement": "Every method is within 0.01 of zero.", "lowest_site_near_the_fault": {"height_ang": -4.62, "segregation_energy_eV": {"r2SCAN": -0.016, "PBEsol": -0.017, "RPBE": -0.016}}, "sites": [{"height_ang": 0.0, "segregation_energy_eV": {"r2SCAN": -0.004, "PBEsol": 0.004, "RPBE": 0.004}, "r2SCAN": {"without_the_guest": {"stacking": "hexagonal", "neighbours_ang": "6 Al at 2.821, 6 Al at 2.838"}, "neighbours_ang": "6 Al at 2.740, 6 Al at 2.749", "move_off_the_site_ang": 0.0, "bader_charge_e": -4.7, "segregation_on_the_coarser_mesh_eV": -0.028}}, {"height_ang": -2.32, "segregation_energy_eV": {"r2SCAN": 0.227, "PBEsol": 0.231, "RPBE": 0.229}, "r2SCAN": {"without_the_guest": {"stacking": "cubic", "neighbours_ang": "9 Al at 2.820, 3 Al at 2.838"}, "neighbours_ang": "3 Al at 2.727, 6 Al at 2.742, 3 Al at 2.768", "move_off_the_site_ang": 0.0, "bader_charge_e": -4.8, "segregation_on_the_coarser_mesh_eV": 0.199}}, {"height_ang": -4.62, "segregation_energy_eV": {"r2SCAN": -0.016, "PBEsol": -0.017, "RPBE": -0.016}, "r2SCAN": {"without_the_guest": {"stacking": "cubic", "neighbours_ang": "9 Al at 2.820, 3 Al at 2.824"}, "neighbours_ang": "3 Al at 2.724, 9 Al at 2.744", "move_off_the_site_ang": 0.02, "bader_charge_e": -4.9, "segregation_on_the_coarser_mesh_eV": -0.048}}, {"height_ang": -6.93, "segregation_energy_eV": {"r2SCAN": 0.031}, "r2SCAN": {"without_the_guest": {"stacking": "cubic", "neighbours_ang": "12 Al at 2.822"}, "neighbours_ang": "6 Al at 2.736, 6 Al at 2.745", "move_off_the_site_ang": 0.0, "bader_charge_e": -4.9, "segregation_on_the_coarser_mesh_eV": 0.036}}, {"height_ang": -9.24, "role": "the reference", "stands_at_eV": 0.0, "r2SCAN": {"without_the_guest": {"stacking": "cubic", "neighbours_ang": "12 Al at 2.821"}, "neighbours_ang": "6 Al at 2.737, 6 Al at 2.746", "move_off_the_site_ang": 0.0, "bader_charge_e": -4.9}}], "change_in_the_fault's_energy_for_each_percent_of_those_sites_mJ_per_m2": {"about": "It's an estimate for dilute guests spread at random, with no segregation. One part sums the energies on the 5 atomic planes of Al nearest the fault, and is uncertain by about 3.6, from the reference alone. The other is from the clean fault's energies in our DFT code under biaxial strains of ±2%, as each per cent changes the lattice by −0.156%, taken as alike along all axes.", "r2SCAN": 9.6, "its_parts": {"from_the_sites": 9.7, "from_the_lattice": -0.1}}, "relaxation_volume_at_the_reference_from_the_cell's_pressure_r2SCAN_ang3": -7.4, "clean_fault_r2SCAN": {"energy_mJ_per_m2": 64.7, "expansion_along_the_normal_ang": 0.02, "volume_for_each_site_ang3": 15.91}, "perfect_crystal_r2SCAN": {"space_group": "Fm-3m (225)", "unstrained_cell_to_which_the_indices_refer": {"a_ang": 3.989, "b_ang": 3.989, "c_ang": 3.989, "alpha": 90.0, "beta": 90.0, "gamma": 90.0}, "bulk_modulus_at_fixed_shape_and_sites_GPa": 93}, "structures_r2SCAN": {"about": "The atoms are those nearest the guest, in Å from it, with z along the fault's normal.", "cell_ang": [[8.462, -4.885, 0.0], [0.0, 9.771, 0.0], [0.0, 0.0, 36.941]], "at_a_height_of_0.0_ang": ["Os 0.000 0.000 0.000", "Al -1.375 0.794 -2.233", "Al -1.375 0.794 2.233", "Al 0.000 -1.588 -2.233", "Al 0.000 -1.588 2.233", "Al 1.375 0.794 -2.233", "Al 1.375 0.794 2.233", "Al 1.349 2.395 0.000", "Al 2.749 -0.029 0.000", "Al -1.400 -2.366 0.000", "Al 1.400 -2.366 0.000", "Al -2.749 -0.029 0.000", "Al -1.349 2.395 0.000", "Al -2.868 -1.656 -2.319", "Al -2.868 -1.656 2.319", "Al 2.868 -1.656 -2.319", "Al 2.868 -1.656 2.319", "Al 0.000 3.312 -2.319", "Al 0.000 3.312 2.319", "Al -1.406 -0.812 -4.559", "Al -1.406 -0.812 4.559", "Al 0.000 1.624 -4.559", "Al 0.000 1.624 4.559", "Al 1.406 -0.812 -4.559", "Al 1.406 -0.812 4.559", "Al 4.192 0.792 -2.289", "Al 4.192 0.792 2.289", "Al -2.782 3.234 -2.289", "Al -2.782 3.234 2.289", "Al -1.410 -4.026 -2.289"], "at_the_reference": ["Os 0.000 0.000 0.000", "Al 1.374 0.793 -2.230", "Al -1.374 -0.793 2.230", "Al 1.374 -0.793 2.230", "Al 0.000 -1.586 -2.230", "Al 0.000 1.586 2.230", "Al -1.374 0.793 -2.230", "Al 1.373 2.378 0.000", "Al 2.746 0.000 0.000", "Al -1.373 -2.378 0.000", "Al 1.373 -2.378 0.000", "Al -2.746 0.000 0.000", "Al -1.373 2.378 0.000", "Al 2.865 1.654 2.298", "Al -2.865 -1.654 -2.298", "Al 0.000 -3.309 2.298", "Al 2.865 -1.654 -2.298", "Al -2.865 1.654 2.298", "Al 0.000 3.309 -2.298", "Al 1.410 0.814 4.547", "Al -1.410 -0.814 -4.547", "Al 0.000 -1.628 4.547", "Al 1.410 -0.814 -4.547", "Al -1.410 0.814 4.547", "Al 0.000 1.628 -4.547", "Al -4.192 -0.794 2.277", "Al 2.784 3.234 -2.277", "Al -2.784 -3.234 2.277", "Al 4.192 0.794 -2.277", "Al -1.409 -4.028 -2.277"]}, "notes_on_the_results": {"doubts": ["The two farthest sites differ by 0.031 eV, or 14% of the largest energy near the fault, so the reference is that uncertain."]}, "run_times": ["r²SCAN relaxation of the perfect crystal, in VASP (1 atoms): 258 s on 16 vCPUs (AMD EPYC).", "r²SCAN relaxation of a fault, with single points of it and of the perfect crystal, in VASP (16 atoms): 1,008 s on 32 vCPUs (AMD EPYC).", "a search of a guest's sites and forms on the learned potential PET-MAD (192 atoms): 76 s on 16 vCPUs (AMD EPYC).", "r²SCAN runs of the wide cell without a guest, in VASP, 2 runs (192 atoms): 3,771 to 6,340 s each on 32 vCPUs (AMD EPYC).", "r²SCAN relaxation and single point of a guest at one site, in VASP, 5 runs (192 atoms): 6,171 to 11,587 s each on 32 vCPUs (AMD EPYC, Intel Xeon).", "PBEsol search for the perfect crystal's volume, in VASP (1 atoms): 50 s on 16 vCPUs (AMD EPYC).", "PBEsol single points on r²SCAN's structures, in VASP, 4 runs (192 atoms): 5,091 to 12,317 s each on 32 vCPUs (AMD EPYC).", "RPBE search for the perfect crystal's volume, in VASP (1 atoms): 55 s on 16 vCPUs (AMD EPYC).", "RPBE single points on r²SCAN's structures, in VASP, 4 runs (192 atoms): 4,397 to 11,969 s each on 32 vCPUs (AMD EPYC, Intel Xeon)."]}